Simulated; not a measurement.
{"formula": "Sc3Fe2Si3", "space_group": "Cmcm", "property": "dilute substitutional solute", "of": {"solute": "Zn"}, "method": {"name": "r²SCAN supercell, relaxed in a fixed cell and corrected for its strain", "program": "dft", "known_error": "In pure non-magnetic metals, plain r²SCAN missed 22 measured heats of solution by 0.13 eV on average and up to 0.5, 32 changes of volume by 0.6 Å³ and up to 3.8, with transition metals' the worst, and 18 bindings with a vacancy by 0.07 eV and up to 0.2, and all three heats at saturation were 0.3 to 0.7 eV too high; no compound was checked; no magnet was checked in this functional."}, "notes": ["One atom of Zn took the place of one of Fe or Si or Sc in an antiferromagnetic supercell of 80 atoms that repeats every 9.9 Å, and the atoms were relaxed in the fixed cell. Each of five unlike sites was calculated.", "An element's sites are numbered in the order in which the structure lists them.", "The remaining notes are on the crystal's structure and ground state.", "r²SCAN puts the magnetic metals Cr, Fe and Co too low in energy beside many of their compounds, so one that has been made can seem unstable, most of all where that element is among its competing phases.", "r²SCAN can give a metal moments that are too large, or that the real one lacks, and can choose the wrong order."], "values": {"replaces": "Fe", "heat_of_solution_from_its_element_eV": 0.31, "chemical_potential_of_the_replaced_atom_for_that_heat_from_its_element_eV": -0.03, "heat_of_solution_at_saturation_eV": 0.58, "change_of_volume_Å3_per_solute_atom": 4.2}, "structure": {"cell": {"a": 3.964, "b": 9.935, "c": 13.013}, "sites": [["Sc", "4c", 0, 0.1347, 0.25], ["Sc", "8f", 0, 0.417, 0.1129], ["Fe", "8f", 0, 0.2849, 0.583], ["Si", "4c", 0, 0.8297, 0.25], ["Si", "8f", 0, 0.1137, 0.0403]], "relaxed_in": "r²SCAN", "starting_structure": "a calculated one from the Materials Project"}, "ground_state": {"method": "r²SCAN", "program": "dft", "energy_above_hull_meV_per_atom": 4, "magnetic_order": "antiferromagnetic"}, "notes_on_the_results": {"notes": ["Its heat of solution on Fe is 0.31 eV, counted from hcp Zn (space group P6_3/mmc). That is for the growth of the host that favours the solute most, with a chemical potential, counted from the element at 0 K, of −0.03 eV for Fe, in equilibrium with solid ScFeSi from the Materials Project and solid Sc₂FeSi₂ from the Materials Project. The heat would be 0.53 eV on Si2, 0.76 eV on Si1, 1.11 eV on Sc1 and 1.57 eV on Sc2, in the growth that favours each. So those differences needn't be site preferences. The Zn prefers the site of Fe to that of Si2 by 0.30 eV where the host is grown poorest in Fe or Sc, and the site of Fe to that of Si2 by 0.22 eV where it is poorest in Si. At saturation the heat on Fe is 0.58 eV, with chemical potentials, counted from the elements at 0 K, of −0.27 eV for Zn and −0.03 eV for Fe, in equilibrium with solid ScFeSi from the Materials Project, solid Sc₂FeSi₂ from the Materials Project, solid ScFe₂Si₂ from the Materials Project and solid Sc₃Zn₄Si₂ (structure by analogy). That heat depends on how stable solid Sc₃Zn₄Si₂ really is, for which only a predicted structure was used. The higher the heat at saturation, the less dissolves.", "With the Zn on Fe, relaxing moves the nearest atoms: 4 Si by 0.09 Å outwards on average. The Zn ends 0.13 Å off the site, and as nearest neighbours has 4 Si at 2.39 to 2.51 Å. By the cell's stress and the host's bulk modulus, each atom of Zn would swell the crystal by 4.2 Å³, or 26% of a mean atom's volume. The Zn itself has next to no moment. The cell has a net moment of 2.17 μB.", "On Si2 the Zn would change the volume by +4.7 Å³, and has 3 Fe at 2.39 to 2.48 Å, 1 Si at 2.45 Å and 3 Sc at 2.75 to 2.82 Å. On Si1 it would change the volume by +3.6 Å³, and has 2 Fe at 2.52 Å and 6 Sc at 2.77 to 2.82 Å. On Sc1 it would change the volume by −5.4 Å³, and has 5 Si at 2.69 to 3.15 Å and 4 Fe at 3.04 Å. On Sc2 it would change the volume by −4.3 Å³, and has 7 Si at 2.70 to 3.47 Å, 4 Fe at 2.85 to 3.11 Å and 4 Sc at 3.17 to 3.31 Å.", "No site between the atoms was calculated. Each cell was relaxed again after the Zn had been pushed 0.3 Å off its place, so that no symmetry could hold it. That gained no more than 0.02 eV. A lower form may still have been missed. Zero-point motion and the entropy of vibrations are left out."]}, "run_times": {"this_property": ["Choice of a supercell: 2 s on 16 vCPUs (AMD EPYC).", "r²SCAN single point, 8 runs (spin-polarised): from 61 s (16 atoms, 720 k-points) to 11 min (80 atoms, 144 k-points) on 16 vCPUs (AMD EPYC), summing to 49 min.", "r²SCAN relaxation in a fixed cell, 15 runs (80 atoms, 18 k-points, spin-polarised): from 2.1 min (4 steps) to 5.2 min (5 steps) on 16 vCPUs, summing to 47 min.", "Together these used 26 vCPU-hours.", "Its runs, timed or not, include those on the perfect crystal, but not any shared ones behind its elements' energies and its competing phases."]}}